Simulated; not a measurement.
{"formula": "VNi2Ir", "space_group": "I-4m2", "property": "magnetic ground state among collinear orders", "method": {"name": "r²SCAN", "program": "dft", "known_error": "On metals of V to Ni other than oxides and halides in our tests, it told rightly whether a magnet has a net moment or is an antiferromagnet in 82 of 96, made strong magnets' net moments 14% too large on average, and gave moments to 13 of 22 that have no magnetic order. Its competing phases and elements may have used any of our builds. Put on one zero, their energies agreed within 0.13 meV per atom in nine of ten, but about one magnetic run in fifty ended in another state."}, "notes": ["The values leave out spin–orbit coupling."], "values": {"magnetic_order": "none", "kind_of_order_is_decided_in_this_method": true, "net_moment_μB_per_formula_unit": 0.0}, "structure": {"cell": {"a": 3.646, "c": 7.205}, "sites": [["V", "2a", 0, 0, 0], ["Ni", "2b", 0, 0, 0.5], ["Ni", "2c", 0, 0.5, 0.25], ["Ir", "2d", 0, 0.5, 0.75]], "relaxed_in": "r²SCAN", "starting_structure": "a calculated one from the Alexandria database"}, "ground_state": {"method": "r²SCAN", "program": "dft", "energy_above_hull_meV_per_atom": 1}, "notes_on_the_results": {"notes": ["No lower state came from starting with parallel or opposed spins."]}}